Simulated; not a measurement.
{"formula": "Co2HfSn", "space_group": "Fm-3m", "property": "Bader charges", "method": {"name": "r²SCAN, with Bader's analysis of the density", "program": "our DFT code", "known_error": "In our tests on over 100 crystals, our DFT code's and VASP's mean charges of an element differed by 0.01 e in the median, and by about 0.3 e at most, in perchlorates, where our DFT code's match a calculation with all the electrons."}, "notes": ["A Bader charge is not an oxidation state: in a salt it's usually smaller, and in an alloy it also counts how the atoms share the space.", "Our own script averages the atoms' charges, and gives any maximum of the density on a bond between two like atoms of a non-metal or metalloid to those atoms.", "Electrons between the atoms, as in an electride, count as an atom's unless the density has a maximum there.", "The values leave out spin–orbit coupling.", "The remaining notes are on the crystal's structure and ground state.", "r²SCAN can give a metal moments that are too large, or that the real one lacks, and can choose the wrong order."], "structure": {"cell": {"a": 6.221}, "sites": [["Co", "8c", 0.25, 0.25, 0.25], ["Hf", "4a", 0, 0, 0], ["Sn", "4b", 0.5, 0.5, 0.5]], "relaxed_in": "r²SCAN", "starting_structure": "a measured one from the Crystallography Open Database"}, "values": {"mean_charges_e": {"Co": -0.67, "Hf": 1.47, "Sn": -0.12}, "mean_basin_volumes_Å3": {"Co": 14.3, "Hf": 13.2, "Sn": 18.3}}, "ground_state": {"method": "r²SCAN", "program": "our DFT code", "energy_above_hull_meV_per_atom": 0, "magnetic_order": "ferromagnetic"}, "run_times": {"this_property": ["Our DFT code, r²SCAN single point with Bader charges (4 atoms, 15×15×15 k-mesh, spin-polarised): 31 s on 4 vCPUs (AMD EPYC)."]}}